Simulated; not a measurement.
{"formula": "YAs3S6", "space_group": "P2_1/m", "property": "spin–orbit splittings at the band edges", "method": {"name": "r²SCAN with spin–orbit coupling", "program": "dft", "known_error": "In our tests on 11 semiconductors with no atom heavier than tellurium, r²SCAN's split-off energies were typically 5% under the measured ones (in Carrier and Wei, arXiv:cond-mat/0403409), while its gaps are usually too narrow, and its spin splittings have had only one test against measurement (Sakano et al., arXiv:1205.3005)."}, "notes": ["The bands, and so the gap, were made self-consistent with spin–orbit coupling, with no atom moved.", "The crystal has an inversion, which with time reversal keeps every level twofold, so no band's spins are split.", "Coordinates of k are in the reciprocal axes of the conventional cell."], "caution": "The crystal's structure or ground state is in some doubt; see the notes after the results.", "structure": {"cell": {"a": 11.205, "b": 3.626, "c": 11.377, "beta": 104.48}, "sites": [["Y", "2e", 0.1861, 0.25, 0.0307], ["As", "2e", 0.3332, 0.25, 0.4391], ["As", "2e", 0.6077, 0.25, 0.1491], ["As", "2e", 0.9508, 0.25, 0.7087], ["S", "2e", 0.1268, 0.25, 0.4452], ["S", "2e", 0.2525, 0.25, 0.7938], ["S", "2e", 0.6105, 0.25, 0.425], ["S", "2e", 0.619, 0.25, 0.9531], ["S", "2e", 0.7759, 0.25, 0.7728], ["S", "2e", 0.9683, 0.25, 0.1145]], "relaxed_in": "r²SCAN+rVV10", "starting_structure": "a guess, made by putting other elements into a known structure and scaling its cell"}, "values": {"r²SCAN_gap_without_the_coupling_eV": 0.86, "r²SCAN_gap_with_the_coupling_eV": 0.86, "valence_top_at": "near k = (0.25, 0, 0.25)", "conduction_bottom_at": "near k = (0.33, 0, 0.13)", "valence_spin_splitting_meV": 0, "valence_spin_splitting_coefficient_α_eV_Å": 0, "conduction_spin_splitting_meV": 0, "conduction_spin_splitting_coefficient_α_eV_Å": 0}, "ground_state": {"method": "r²SCAN+rVV10", "program": "dft", "energy_above_hull_meV_per_atom": 43, "magnetic_order": "none"}, "notes_on_the_results": {"notes": ["Without the coupling, neither edge is a threefold level that lies clear of the other bands, so no split-off energy is given.", "The remaining notes are on the crystal's structure and ground state.", "At its size, the gap in r²SCAN+rVV10 is typically 20 to 40% too narrow, by our tests, and can be under half the real one."]}, "run_times": {"this_property": ["r²SCAN single point (20 atoms, 24 k-points): 13 s on 4 vCPUs (AMD EPYC).", "r²SCAN single point (20 atoms, 90 k-points): 11 s on 16 vCPUs (AMD EPYC).", "r²SCAN single point with band energies, 3 runs (20 atoms, 56 k-points): from 7 s (bands at 11 k-points) to 19 s (bands at 110 k-points) on 16 vCPUs (AMD EPYC), summing to 37 s.", "r²SCAN+SOC single point with band energies (20 atoms, 32 k-points, with a search for the band edges over many further k-points): 33 s on 16 vCPUs (AMD EPYC).", "Together these used 22 vCPU-minutes."]}}